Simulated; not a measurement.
{"formula": "Sr4LaO(BO3)3", "space_group": "Cm", "property": "refractive index and optical absorption", "method": {"name": "r²SCAN by independent particles, moved to HSE06's gap, without excitons, local fields, phonons or spin–orbit coupling", "program": "dft", "known_error": "In our tests on 54 crystals with direct gaps over 1.2 eV, it missed the refractive index measured below the gap by 3% on average, while Abbe numbers were about a quarter too high, and absorption near the edge was often only half the measured."}, "notes": ["r²SCAN misplaces the f levels of La, so the transitions from or to them are unreliable.", "The remaining notes are on the crystal's structure and ground state.", "The gap in r²SCAN is typically 20 to 30% too narrow, by our tests."], "structure": {"cell": {"a": 8.447, "b": 16.645, "c": 3.819, "beta": 101.97}, "sites": [["Sr", "4b", 0, 0.1126, 0], ["Sr", "4b", 0.117, 0.3171, 0.3282], ["La", "2a", 0.3605, 0, 0.6739], ["B", "2a", 0.7344, 0, 0.3733], ["B", "4b", 0.3092, 0.1928, 0.7549], ["O", "2a", 0.1956, 0, 0.0952], ["O", "2a", 0.5665, 0, 0.2866], ["O", "4b", 0.1587, 0.1699, 0.5666], ["O", "4b", 0.3182, 0.4281, 0.417], ["O", "4b", 0.3275, 0.264, 0.9432], ["O", "4b", 0.4427, 0.1442, 0.7507]], "relaxed_in": "r²SCAN", "starting_structure": "a calculated one from the Open Quantum Materials Database"}, "values": {"refractive_index_at_long_wavelengths": 1.71, "electronic_permittivity": 2.91, "refractive_index_at_589_nm": 1.73, "refractive_index_at_589_nm_by_polarisation": {"at 20° from c": 1.71, "along b": 1.72, "at 32° from a": 1.74}, "birefringence_at_long_wavelengths": 0.021, "birefringence_at_589_nm": 0.022, "abbe_number": 55, "onset_of_direct_absorption_at_1_per_μm_eV": 6.53, "onset_above_band_gap_eV": 0.81, "onset_of_direct_absorption_at_10_per_μm_eV": 6.99, "direct_absorption_at_589_nm_per_μm": 0, "efficiency_of_an_ideal_solar_cell_0.5_μm_thick_by_direct_absorption_percent": 0.0}, "ground_state": {"method": "r²SCAN", "program": "dft", "energy_above_hull_meV_per_atom": 9, "magnetic_order": "none"}, "notes_on_the_results": {"notes": ["Every transition is moved up by 1.10 eV, which makes the least direct gap 5.72 eV, as in HSE06. That is also its band gap.", "The transition across r²SCAN's least direct gap, at Γ, is weak: its Kane energy 2|p|²/m is 0.04 eV, as a mean over polarisations. The first transition at that point whose mean Kane energy is 1 eV or more lies 0.89 eV higher.", "Direct absorption that is under 1 per μm, but can still matter in a thick piece, begins at the least direct gap of 5.72 eV.", "Some polarisation reaches 1 per μm at 6.34 eV, and at 6.59 eV all of them do, a spread of 0.25 eV. The first polarisation lies perpendicular to the ab plane and the last nearly perpendicular to the bc plane, 77° apart.", "Up to 13 eV, the mean ε₂, smoothed, has a peak of 3.5 at 9.5 eV.", "The onsets share the error of HSE06's gap. In our tests on crystals other than halides to which it gave 4 to 6 eV, HSE06 missed 14 measured band gaps by 0.4 eV on average, nearly always too narrow, and 28 edges of absorption by as much, either way."]}, "run_times": {"this_property": ["HSE06 single point with band energies (18 atoms, 20 k-points, bands at 4 k-points): 21 s on 16 vCPUs (AMD EPYC).", "r²SCAN single point with independent-particle optics, 2 runs (18 atoms, 81 k-points): 55 s (1 k-point for the optics, 67 empty bands) and 14 min (88 empty bands) on 4 vCPUs (AMD EPYC).", "Together these used 67 vCPU-minutes."]}}